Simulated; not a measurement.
{"formula": "Ca3ScIn12", "space_group": "P4/mmm", "property": "optical response and colour of a metal", "method": {"name": "r²SCAN", "program": "dft", "known_error": "In our tests on 21 metals, its reflectance near 633 nm missed the measured one by 4 percentage points in the median, but by 19 to 28 in copper, TiN and AuAl₂, and in an earlier test by 38 in VN."}, "notes": ["The spectrum is that of independent particles, without local fields or spin–orbit coupling. The free electrons' damping isn't calculated, but taken as 0.1 eV. The transitions between bands are smeared by 0.1 eV, and their lifetimes, which would smooth peaks and dips, are left out.", "A reflectance is a flat surface's at normal incidence, and the colour is that of its mirror reflection in daylight. They and ε are means over polarisations. The film is free-standing and has that mean ε, and the sunlight is AM1.5G. The sphere is far smaller than the wavelength, and a value for a range is a mean over photon energy.", "The lowest plasmon is taken as the first energy at which ε₁ rises through zero with an ε₂ under 2, or under 5 if that zero is sharp. The strongest peak of energy loss can lie far higher. Over 8 eV ε₁ often grazes zero, so the plasmon can be many eV wide, and another zero could have counted. Its energy hasn't been tested against measurement."], "values": {"unscreened_plasma_energy_of_free_electrons_eV": 6.08, "least_unscreened_plasma_energy_over_polarisations_eV": 5.91, "polarisation_of_plasmon_and_onset": "none, as they are those of the mean ε", "lowest_plasmon_eV": 11.67, "interband_onset_eV": null, "reflectance_percent": {"450 nm": 75, "550 nm": 80, "633 nm": 81, "650 nm": 81}, "permittivity_at_633_nm": {"ε1": -26, "ε2": 19}, "interband_ε2": {"0.5 eV": 99, "0.75 eV": 64, "1 eV": 56, "1.25 eV": 49, "1.5 eV": 39, "2 eV": 17, "3 eV": 7.4, "5 eV": 5.1}, "plasmonic_quality_−ε1/ε2_at_633_nm": 1.4, "colour_CIELAB": {"L*": 92, "a*": 0, "b*": 3, "C*": 3}, "sunlight_absorbed_by_an_opaque_piece_percent": 21, "daylight_through_a_10_nm_film_percent": 21, "width_of_hyperbolic_range_eV": 0.0, "absorption_of_a_small_sphere_in_water_um2_per_um3": {"400 to 700 nm": 12, "700 to 1350 nm": 2.2}, "mean_interband_ε2_from_800_to_2500_nm": 59}, "structure": {"cell": {"a": 4.641, "c": 18.452}, "sites": [["Ca", "1a", 0, 0, 0], ["Ca", "2g", 0, 0, 0.2561], ["Sc", "1b", 0, 0, 0.5], ["In", "1c", 0.5, 0.5, 0], ["In", "1d", 0.5, 0.5, 0.5], ["In", "2h", 0.5, 0.5, 0.2535], ["In", "4i", 0, 0.5, 0.1275], ["In", "4i", 0, 0.5, 0.3819]], "relaxed_in": "r²SCAN", "starting_structure": "a calculated one from the Alexandria database"}, "ground_state": {"method": "r²SCAN", "program": "dft", "energy_above_hull_meV_per_atom": 29, "magnetic_order": "none"}, "notes_on_the_results": {"notes": ["The free electrons' plasma energy is 6.08 eV (6.2 across c and 5.9 along c). With the transitions between bands, the lowest plasmon lies at 11.67 eV, where the mean ε₁ rises through zero and ε₂, with the free electrons' part, is 0.12.", "The mean ε₂ of the transitions between bands is already over 1 at 0.3 eV, the lowest energy that is looked at, so no onset is given. A clear window, in which it stays under 1 just above the plasmon, is looked for only where the plasmon lies under 5 eV.", "The absorption of a small sphere of it in water has no strong, clear peak between 0.5 and 5 eV, but rises to 103 μm² per μm³ by 5 eV. The sphere's plasmon needs ε₁ near −3.5 and a small ε₂."]}, "run_times": {"this_property": ["r²SCAN single point with independent-particle optics (16 atoms, 196 k-points, 98-point k-mesh for the optics, 232 bands, k·p interpolation between the k-points): 2.7 min on 4 vCPUs (AMD EPYC)."]}}